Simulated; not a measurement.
{"formula": "YCuBN", "space_group": "P4/nmm", "property": "relaxed structure and formation energy", "method": {"name": "r²SCAN", "program": "dft", "known_error": "On compounds other than oxides and halides in our tests, it missed measured formation enthalpies by 0.06 eV per atom and volumes by 1.6% on average. Its competing phases and elements may have used any of our builds. Put on one zero, their energies agreed within 0.13 meV per atom in nine of ten, but about one magnetic run in fifty ended in another state."}, "notes": ["A learned potential took the relaxation's first steps, and DFT finished it. No distortion of lower symmetry was looked for, except any that an order of spins or orbitals brings, so the crystal may be unstable against one.", "The hull is built from a list of measured and predicted phases of these elements, in the same method. Most of those were relaxed by a learned potential and then loosely by DFT, which in a few left the potential's cell as it was.", "In our tests the cohesive energies of 22 transition metals missed by 0.4 eV per atom on average, and a compound carries its elements' errors in proportion.", "The states at the Fermi level are averaged over about 0.1 eV.", "Our list of phases has no other structure of this formula, so none was compared."], "values": {"formation_energy_eV_per_atom": -1.018, "energy_above_hull_meV_per_atom": 68, "cohesive_energy_eV_per_atom": 5.77, "band_gap_eV": 0.0, "states_at_fermi_level_per_eV_per_atom": 0.29, "unenhanced_sommerfeld_coefficient_mJ_per_K2_per_mol_of_atoms": 0.68, "density_g_per_cm3": 6.25, "volume_Å3_per_atom": 11.77, "magnetic_order": "none", "dimensions_of_bonding": 3, "is_polar": false, "nearest_neighbours_Å": {"B–N": 1.44, "Cu–B": 2.2, "Y–N": 2.34}, "neighbours": {"Y": "5 N (1 at 2.34 and 4 at 2.48 Å), 4 B at 2.77 Å, 4 Cu at 3.12 Å and 8 Y (4 at 3.50 and 4 at 3.55 Å)", "Cu": "4 B at 2.20 Å, 4 Cu at 2.47 Å and 4 Y at 3.12 Å [CuB₄ tetrahedron, angles 105 to 112°]", "B": "1 N at 1.44 Å, 4 Cu at 2.20 Å and 4 Y at 2.77 Å", "N": "1 B at 1.44 Å and 5 Y (1 at 2.34 and 4 at 2.48 Å)"}, "lowest_mixture_of_other_formulas": [{"formula": "YN", "space_group": "Fm-3m", "share_of_atoms": 0.4, "formation_energy_eV_per_atom": -1.959, "structure_is_from": "the Materials Project"}, {"formula": "YB4", "space_group": "P4/mbm", "share_of_atoms": 0.25, "formation_energy_eV_per_atom": -0.66, "structure_is_from": "the Materials Project"}, {"formula": "Cu", "share_of_atoms": 0.25}, {"formula": "BN", "space_group": "P6_3/mmc", "share_of_atoms": 0.1, "formation_energy_eV_per_atom": -1.379, "structure_is_from": "the Materials Project"}], "energy_above_that_mixture_meV_per_atom": 68}, "structure": {"origin_choice": 2, "cell": {"a": 3.496, "c": 7.705}, "sites": [["Y", "2c", 0.25, 0.25, 0.3346], ["Cu", "2a", 0.75, 0.25, 0], ["B", "2c", 0.25, 0.25, 0.8262], ["N", "2c", 0.25, 0.25, 0.6389]], "relaxed_in": "r²SCAN", "before_relaxation": {"source": "a calculated one from the Alexandria database", "space_group": "P4/nmm", "origin_choice": 2, "cell": {"a": 3.523, "c": 7.715}, "sites": [["Y", "2c", 0.25, 0.25, 0.3356], ["Cu", "2a", 0.75, 0.25, 0], ["B", "2c", 0.25, 0.25, 0.8258], ["N", "2c", 0.25, 0.25, 0.6389]]}}, "notes_on_the_results": {"notes": ["Through its 5 N, Y shares edges with 8 Y, and corners with 4 Y (Y–N–Y 171°). That count leaves out Cu and B.", "The formation energy is relative to hcp Y (ferromagnetic in r²SCAN, unlike the real metal; the moments lower that metal by about 40 meV per Y atom), fcc Cu, α-rhombohedral B and N₂ molecules.", "No lower state came from starting with parallel spins.", "Its electrons could fill whole bands, but these overlap the next by at least 1.49 eV."]}, "run_times": {"relaxation_and_ground_state": ["The learned potential PET-MAD, first guess at the structure, which DFT may not use (8 atoms): 10 s on 4 vCPUs (Intel Xeon).", "r²SCAN single point, 5 runs (8 atoms): from 6 s (384 k-points, light settings) to 11 s (968 k-points) on 4 vCPUs (AMD EPYC), summing to 44 s.", "r²SCAN relaxation (8 atoms, 384 k-points, 6 steps): 14 s on 4 vCPUs (AMD EPYC).", "r²SCAN single point with band energies (8 atoms, 486 k-points, bands at 214 k-points): 17 s on 4 vCPUs (AMD EPYC).", "Together these used 5.7 vCPU-minutes."]}}